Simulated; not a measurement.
{"formula": "YNi2Sn", "space_group": "Pmma", "property": "orbital make-up of the electronic states", "method": {"name": "r²SCAN, with Löwdin's projections of the states", "program": "our DFT code", "known_error": "In our tests on 61 crystals, our DFT code and VASP agreed within 0.05 eV on a centre and 1 point on a share nine times in ten, but another choice of orbitals often changes a share by 10 to 60% of itself, and typically moves a centre by 0.1 eV, or by 0.3 for an early metal's d and 0.7 for a metal's p."}, "notes": ["Our DFT code projects the states on free atoms' orbitals, made orthogonal by Löwdin's method, and our own script averages over energy, so counts and shares are approximate.", "A shell's centre is the mean energy of the middle 80% of its filled states, over all its element's atoms, and its marks are the means around their 10% and 90% points. Its count includes its share of the bonds, so a formally empty shell has one too.", "Energies are from the Fermi level, and states are counted down to −12 eV, or −17 for Y 4d, Sn 5s and Sn 5p. A shell may have gaps between its marks, so its centre is a mean and needn't be a level. Weight in a distant band can pull a mark far out, and the centre too.", "Densities of states are of both spins, and are converged to about 5%, except beside narrow peaks and in dips. Those at the Fermi level are averaged over about 0.1 eV, so beside a steep edge they take in its tail.", "The rest of the states lies in shells that aren't named, such as most elements' outer s, or in no orbital, as between the atoms. Most metals' empty p shells aren't projected on, so their neighbours' counts and shares take in part of that weight.", "The d shell of Y is wide enough to take in part of the neighbours' states, so its weight in the filled states and at the Fermi level can be too high.", "These states are calculated without spin–orbit coupling, which would split Sn 5p."], "caution": "The crystal's structure or ground state is in some doubt; see the notes after the results.", "structure": {"cell": {"a": 5.146, "b": 4.03, "c": 6.888}, "sites": [["Y", "2e", 0.25, 0, 0.2698], ["Ni", "2b", 0, 0.5, 0], ["Ni", "2e", 0.25, 0, 0.8834], ["Sn", "2f", 0.25, 0.5, 0.6608]], "relaxed_in": "r²SCAN", "starting_structure": "a calculated one from the Alexandria database"}, "values": {"filled_shells": {"Y 4d": {"electrons_per_atom": 2.2, "centre_eV": -2.59, "lower_mark_eV": -6.2, "upper_mark_eV": -0.5}, "Ni 3d": {"electrons_per_atom": 8.9, "centre_eV": -1.91, "lower_mark_eV": -3.2, "upper_mark_eV": -0.8}, "Sn 5s": {"electrons_per_atom": 1.4, "centre_eV": -7.98, "lower_mark_eV": -9.5, "upper_mark_eV": -3.3}, "Sn 5p": {"electrons_per_atom": 3.0, "centre_eV": -3.18, "lower_mark_eV": -5.7, "upper_mark_eV": -0.7}}, "states_at_the_fermi_level_per_eV_per_atom": 0.59, "mean_states_per_eV_per_atom_in_ranges_from_the_fermi_level": {"−1.5 to 0 eV": 1.42, "−0.3 to 0 eV": 0.7, "0 to 0.3 eV": 0.5, "0 to 1.5 eV": 0.54}, "shares_at_the_fermi_level_percent": {"Ni 3d": 45, "Y 4d": 22, "Sn 5p": 19, "Sn 5s": 3, "the rest": 11}, "states_at_the_fermi_level_per_eV_per_atom_of_its_element": {"Y 4d": 0.51, "Ni 3d": 0.52, "Sn 5s": 0.074, "Sn 5p": 0.45}}, "ground_state": {"method": "r²SCAN", "program": "our DFT code", "energy_above_hull_meV_per_atom": 38, "magnetic_order": "none"}, "notes_on_the_results": {"notes": ["Within 1.5 eV of the Fermi level the density of states, per eV and atom and averaged over about 0.1 eV, is highest (2.60) at −1.05 eV. Within 1.5 eV of the Fermi level it is lowest (0.40) at +1.45 eV.", "The remaining notes are on the crystal's structure and ground state.", "Another structure of this formula, one built by analogy with a form of YPt₂Sn, in space group P6_3/mmc, lies 8 meV per atom below the crystal."]}, "run_times": {"this_property": ["Our DFT code, r²SCAN single point with density of states (8 atoms, 315 k-points, 2,080-point k-mesh for the density of states): 23 s on 16 vCPUs (AMD EPYC)."]}}